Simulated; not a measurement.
{"formula": "IrP3", "space_group": "Im-3", "property": "infrared spectrum", "method": {"name": "r²SCAN, from the harmonic vibrations at Γ and the Born charges", "program": "dft", "known_error": "In our tests of r²SCAN on 200 measured infrared and Raman lines of 41 crystals, half of the frequencies were within 1.6% and nine in ten within 7%, soft ones worst, but no intensity was compared with a measurement."}, "notes": ["By symmetry, the optical modes are 2Ag + 2Eg + 4Tg, seen in Raman spectra alone; 7Tu, seen in infrared spectra alone; and 2Au + 2Eu, seen in neither.", "The lines are at their harmonic, transverse frequencies. Stability away from Γ wasn't calculated. Intensities are areas, averaged over directions and for a mole of the formula as it's written. A relative one has the largest as 100, and is null where symmetry forbids the line. Only the main shares of the kinetic energy are given. A line with no motion named may still stretch bonds.", "The values leave out spin–orbit coupling."], "caution": "The crystal's structure or ground state is in some doubt; see the notes after the results.", "structure": {"cell": {"a": 8.043}, "sites": [["Ir", "8c", 0.25, 0.25, 0.25], ["P", "24g", 0, 0.1392, 0.3542]], "relaxed_in": "r²SCAN", "starting_structure": "a calculated one from the Materials Project"}, "values": {"infrared_active_lines": 7, "strongest_line_cm-1": 286, "its_intensity_km_per_mol": 820, "total_intensity_km_per_mol": 1021, "highest_polar_longitudinal_frequency_cm-1": 496, "lines": [{"frequency_cm-1": 145, "symmetry": "Au", "relative_intensity": null, "raman_active": false, "kinetic_energy": "Ir 95%"}, {"frequency_cm-1": 157, "symmetry": "Eu", "relative_intensity": null, "raman_active": false, "kinetic_energy": "Ir 96%"}, {"frequency_cm-1": 172, "symmetry": "Tu", "relative_intensity": 0, "raman_active": false, "kinetic_energy": "Ir 94%"}, {"frequency_cm-1": 177, "symmetry": "Tu", "relative_intensity": 0, "raman_active": false, "kinetic_energy": "Ir 95%"}, {"frequency_cm-1": 238, "symmetry": "Tg", "relative_intensity": null, "raman_active": true, "kinetic_energy": "P 100%"}, {"frequency_cm-1": 246, "symmetry": "Tu", "relative_intensity": 2, "raman_active": false, "kinetic_energy": "P 96%"}, {"frequency_cm-1": 286, "symmetry": "Tu", "relative_intensity": 100, "raman_active": false, "kinetic_energy": "P 75%, Ir 25%"}, {"frequency_cm-1": 333, "symmetry": "Tg", "relative_intensity": null, "raman_active": true, "kinetic_energy": "P 100%"}, {"frequency_cm-1": 356, "symmetry": "Tu", "relative_intensity": 21, "raman_active": false, "kinetic_energy": "P 89%", "motion": "stretches Ir–P"}, {"frequency_cm-1": 364, "symmetry": "Eg", "relative_intensity": null, "raman_active": true, "kinetic_energy": "P 100%", "motion": "stretches P–P"}, {"frequency_cm-1": 396, "symmetry": "Ag", "relative_intensity": null, "raman_active": true, "kinetic_energy": "P 100%", "motion": "stretches P–P"}, {"frequency_cm-1": 398, "symmetry": "Tg", "relative_intensity": null, "raman_active": true, "kinetic_energy": "P 100%", "motion": "stretches Ir–P"}, {"frequency_cm-1": 409, "symmetry": "Au", "relative_intensity": null, "raman_active": false, "kinetic_energy": "P 95%", "motion": "stretches Ir–P"}, {"frequency_cm-1": 412, "symmetry": "Tu", "relative_intensity": 0, "raman_active": false, "kinetic_energy": "P 98%", "motion": "stretches P–P"}, {"frequency_cm-1": 436, "symmetry": "Eu", "relative_intensity": null, "raman_active": false, "kinetic_energy": "P 96%", "motion": "stretches Ir–P"}, {"frequency_cm-1": 463, "symmetry": "Tg", "relative_intensity": null, "raman_active": true, "kinetic_energy": "P 100%", "motion": "stretches Ir–P"}, {"frequency_cm-1": 471, "symmetry": "Ag", "relative_intensity": null, "raman_active": true, "kinetic_energy": "P 100%", "motion": "stretches P–P"}, {"frequency_cm-1": 488, "symmetry": "Eg", "relative_intensity": null, "raman_active": true, "kinetic_energy": "P 100%", "motion": "stretches P–P"}, {"frequency_cm-1": 496, "symmetry": "Tu", "relative_intensity": 0, "raman_active": false, "kinetic_energy": "P 99%", "motion": "stretches P–P"}]}, "ground_state": {"method": "r²SCAN", "program": "dft", "energy_above_hull_meV_per_atom": 0, "magnetic_order": "none"}, "notes_on_the_results": {"notes": ["The Born charges, as means over directions and each element's atoms, are −4.62 for Ir and 1.54 for P. A flat surface's strongest phonon polariton, at which the permittivity is −1, lies at 309 cm⁻¹.", "The remaining notes are on the crystal's structure and ground state.", "In r²SCAN, a gap as narrow as this crystal's is often half the real one, or less."]}, "run_times": {"this_property": ["r²SCAN DFPT Γ-point phonons, permittivity and Born charges with their ground state (16 atoms, 6×6×6 k-mesh, 6×6×6 k-mesh for the density and further k-points of its own for the field's response): 79 s on 16 vCPUs (AMD EPYC)."]}}